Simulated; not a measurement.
{"formula": "BaMoO3(SeO3)", "space_group": "P2_1/c", "property": "point defect", "of": {"defect": "V on Mo's site"}, "method": {"name": "r²SCAN supercell at one k-point, searched from several starting structures in PBEsol, relaxed in VASP, given its energies by single points in our DFT code, corrected for its size, and set against HSE06's band edges", "program": "VASP 6.6.1 for the supercells' structures, with our DFT code for their energies, our DFT code for the band edges and the permittivity, and pydefect 0.10.1 for the correction", "known_error": "Twenty-nine levels of Ti to Cu, nearly all in tetrahedral semiconductors, were 0.2 eV from measured ones on average, but both in gaps of over 3.5 eV were 0.8 too high; formation energies were 0.5 eV off for Schottky and Frenkel pairs, nearly all in halides, and a like calculation of neutral oxygen vacancies was 0.8 eV off. All those tests but the oxygen vacancies' had VASP's energies for the supercells, and not our DFT code's. The cells weren't relaxed again in our DFT code, which would usually change the energies only slightly."}, "notes": ["Charges from +3 to −1 were calculated, in a supercell of 72 atoms whose images lie 10.0 Å apart. There, at one mean-value k-point, away from Γ, VASP relaxed 23 defect structures with PBEsol, and then, with r²SCAN, the best at each charge that the defect held. A relaxation stops, often at its first step in the second functional, once it is predicted to gain under 4 meV more in the first or 8 meV in the second, and that gain is counted. One that runs out of steps may have up to 50 meV left. The size correction (after Kumagai and Oba) uses a static permittivity of 10.4 to 14.5 by axis.", "The remaining notes are on the crystal's structure and ground state.", "In a wide-gap oxide of Ti, V, Nb, Ta, Mo or W, the gap in r²SCAN is typically 0 to 15% below the measured edge of absorption, by our tests."], "caution": "Some of these results are doubtful; see the notes after them.", "structure": {"cell": {"a": 6.274, "b": 10.217, "c": 8.399, "beta": 95.21}, "sites": [["Ba", "4e", 0.2335, 0.1906, 0.0124], ["Mo", "4e", 0.2731, 0.5793, 0.2319], ["Se", "4e", 0.2084, 0.6025, 0.8243], ["O", "4e", 0.0611, 0.0173, 0.2254], ["O", "4e", 0.0834, 0.7388, 0.7409], ["O", "4e", 0.1058, 0.6137, 0.0043], ["O", "4e", 0.3114, 0.088, 0.6982], ["O", "4e", 0.3163, 0.5894, 0.4414], ["O", "4e", 0.4927, 0.153, 0.3258]], "relaxed_in": "r²SCAN", "starting_structure": "a calculated one from the Materials Project"}, "values": {"host_band_gap_eV": 4.42, "stable_charges": [3, 1, -1], "transition_levels": [{"charges": "+3/+1", "above_valence_band_eV": null, "below_conduction_band_eV": null}, {"charges": "+1/-1", "above_valence_band_eV": 1.86, "below_conduction_band_eV": 2.56}], "formation_energy_with_fermi_level_at_valence_band_top_eV": {"+3": null, "+1": -0.66, "0": 1.76, "-1": 3.07}, "formation_energy_with_fermi_level_in_mid_gap_eV": 0.85, "growth_for_these_energies": {"favours_the_defect": "most", "chemical_potentials_from_elements_at_0_K_eV": {"V": -5.98, "Mo": -5.1}, "in_equilibrium_with": ["O₂ gas at 1000 K and 1 bar", "solid BaMoO₄ from the Materials Project", "solid BaSe₂O₅ from the Materials Project", "solid BaV₂O₅(SeO₃) from the Materials Project"]}}, "ground_state": {"method": "r²SCAN", "program": "our DFT code", "energy_above_hull_meV_per_atom": 0, "magnetic_order": "none"}, "notes_on_the_results": {"notes": ["Aligned by the mean electrostatic potential, HSE06's valence-band top lies 0.63 eV below r²SCAN's, and its conduction-band bottom 0.38 eV above r²SCAN's, whose gap is 3.41 eV with the supercell's settings. Unless it is said below, a deep level stays put while those edges move, so its depth changes by that edge's shift.", "The formation energies and levels are from single points in our DFT code with r²SCAN, at the same k-point, on the structures that VASP relaxed: the perfect cell's and the defect's at charges of +3, +2, +1, 0 and −1. The elements' energies are our DFT code's too, as the chemical potentials are. The structures, the spins and the orbitals that decide which states count are VASP's. So are r²SCAN's own gap and band edges above.", "The level (+1/−1) takes more than one electron at once (negative U), and there the charge 0 lies 0.56 eV higher.", "At a charge of −1, it has 4 O at 1.70 to 2.11 Å, where Mo had 4 O at 1.75 to 2.13 Å. At a charge of +1, it has 4 O at 1.64 to 1.97 Å, where Mo had 4 O at 1.75 to 2.13 Å (of which 1 O is now 2.43 Å away), and lies 0.3 Å off the site, and one O atom has moved 1.2 Å off its site. At a charge of +3, it has 4 O at 1.64 to 2.06 Å, where Mo had 4 O at 1.75 to 2.13 Å (of which 1 O is now 2.27 Å away), and lies 0.3 Å off the site, and 2 O atoms have moved 1.1 Å off their sites.", "At a charge of +3 at least one starting structure didn't settle, or rearranged the whole cell, and is left out. Where V has a partly filled d or f shell, its levels are less sure, since r²SCAN misplaces such a shell.", "Where this defect's charge is +3, an atom has left its site, or a carrier lies some way off, so the defect has no clear centre. The size correction's point charge is then put at whichever of several places, among the defect's parts, makes the correction largest. One point charge describes so extended a defect only roughly, so that energy and its levels are less sure.", "These numbers aren't settled, and are only for information. With the Fermi level at the valence-band top, the formation energy came out at −1.17 eV at a charge of +2.", "O₂ is taken as no richer than at 1000 K and 1 bar, and all else is at 0 K. With the Fermi level near enough to the valence-band top, or less than 1.36 eV below the conduction-band bottom, its energy may be below zero, and if so it would form until it had pushed the Fermi level back.", "This V has no valence electron left to give once the defect's charge is −1, so at +1 and +3 the further holes are on the host's atoms. Only the nearest neighbours are listed, so longer bonds may be left out. In such a compound of Mo, HSE06's gap may be too wide as well as too narrow, and the levels' depths err with it. The edges' error also passes into the formation energies of charged states, and of those with a shallow or localised carrier.", "At one or more charges, the potentials at the distant atoms, on which the correction for the supercell's size is aligned, disagree among themselves. So that correction is unusually uncertain there, and the values that it's likeliest to spoil aren't given."]}, "run_times": {"this_property": ["Our DFT code, r²SCAN single point (36 atoms, 24 k-points): 34 s on 4 vCPUs (AMD EPYC).", "Our DFT code, HSE06 single point with band energies (36 atoms, 12 k-points, bands at 2 k-points): 4.0 min on 16 vCPUs (AMD EPYC).", "Our DFT code, r²SCAN single point with band energies (36 atoms, 45 k-points, bands at 4 k-points): 14 s on 16 vCPUs (AMD EPYC).", "Our DFT code, r²SCAN DFPT Γ-point phonons, permittivity and Born charges with their ground state (36 atoms, 24 k-points, further k-points of its own for the field's response): 2.3 min on 16 vCPUs (AMD EPYC).", "pydefect, finite-size charge corrections, 26 runs: 2 to 3 s each on 4 vCPUs, summing to 62 s.", "Our DFT code, r²SCAN single point, 6 runs (72 atoms, 1 k-point): from 26 s to 2.6 min (spin-polarised) on 4 vCPUs (Intel Xeon), summing to 6.4 min.", "Its runs, timed or not, include those on the perfect crystal, and any on an element, but not those behind its hull of competing phases."]}}